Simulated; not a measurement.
{"formula": "Ba2GaAl4Ge3", "space_group": "P-4m2", "property": "electric field gradients and quadrupole couplings", "method": {"name": "r²SCAN", "program": "dft", "known_error": "In our tests on 74 crystals, 83 quadrupole couplings of various elements lay typically 10% from the measured ones, and within 25% four times in five, though small ones can be far off."}, "notes": ["The gradients are for atoms at rest. Vzz is the tensor's principal value of largest size. A coupling is the size of eQVzz/h, for the isotope's tabulated quadrupole moment Q (Stone, IAEA, INDC(NDS)-0833, 2021). A site's number counts its element's sites in the structure's order."], "caution": "Some of these results are doubtful; see the notes after them.", "structure": {"cell": {"a": 4.738, "c": 10.242}, "sites": [["Ba", "2g", 0, 0.5, 0.2426], ["Ga", "1a", 0, 0, 0], ["Al", "1c", 0.5, 0.5, 0.5], ["Al", "1d", 0, 0, 0.5], ["Al", "2g", 0, 0.5, 0.8809], ["Ge", "1b", 0.5, 0.5, 0], ["Ge", "2g", 0, 0.5, 0.6213]], "relaxed_in": "r²SCAN", "starting_structure": "a calculated one from the Alexandria database"}, "values": {"sites": {"Ba": {"Vzz_1e21_V_per_m2": -0.97, "asymmetry": 0.15, "isotope": "137Ba", "quadrupole_coupling_size_MHz": 5.51, "highest_NQR_line_MHz": 2.77}, "Ga": {"Vzz_1e21_V_per_m2": -6.76, "asymmetry": 0.0, "isotope": "69Ga", "quadrupole_coupling_size_MHz": 28.0, "highest_NQR_line_MHz": 14.0}, "Al1": {"Vzz_1e21_V_per_m2": -1.28, "asymmetry": 0.0, "Vzz_axis": "along c", "isotope": "27Al", "quadrupole_coupling_size_MHz": 4.54, "highest_NQR_line_MHz": 1.36}, "Al2": {"Vzz_1e21_V_per_m2": -1.18, "asymmetry": 0.0, "Vzz_axis": "along c", "isotope": "27Al", "quadrupole_coupling_size_MHz": 4.17, "highest_NQR_line_MHz": 1.25}, "Al3": {"Vzz_1e21_V_per_m2": -1.15, "asymmetry": 0.09, "Vzz_axis": "at right angles to c", "isotope": "27Al", "quadrupole_coupling_size_MHz": 4.08, "highest_NQR_line_MHz": 1.22}, "Ge1": {"Vzz_1e21_V_per_m2": -9.79, "asymmetry": 0.0, "isotope": "73Ge", "quadrupole_coupling_size_MHz": 46.4, "highest_NQR_line_MHz": 7.73}, "Ge2": {"Vzz_1e21_V_per_m2": -1.06, "asymmetry": 0.17, "isotope": "73Ge", "quadrupole_coupling_size_MHz": 5.02, "highest_NQR_line_MHz": 0.834}}}, "ground_state": {"method": "r²SCAN", "program": "dft", "energy_above_hull_meV_per_atom": 104, "magnetic_order": "none"}, "notes_on_the_results": {"notes": ["By Löwdin's projections, Al1's p orbital along the axis of Vzz holds 0.69 electrons, and the two across it 0.58 each on average; Al2's p orbital along the axis of Vzz holds 0.68 electrons, and the two across it 0.58 each on average; Al3's p orbital along the axis of Vzz holds 0.71 electrons, and the two across it 0.63 each on average. These counts move charge from anions to cations, so they compare only between sites with like neighbours, and to about 0.03 electron. In our tests an imbalance of under 0.2 electron followed the gradient poorly.", "At Ba, Ga, Ge1 and Ge2, a coarser mesh of k-points may change the gradient by up to a quarter, or by 0.04 × 10²¹ V/m² where it is small."]}, "run_times": {"this_property": ["r²SCAN single point with electric field gradients (10 atoms, 1,690 k-points): 19 s on 16 vCPUs (AMD EPYC).", "r²SCAN single point with electric field gradients (10 atoms, 784 k-points): 37 s on 4 vCPUs (AMD EPYC).", "r²SCAN single point (10 atoms, 384 k-points): 29 s on 4 vCPUs (AMD EPYC).", "Together these used 9.5 vCPU-minutes."]}}